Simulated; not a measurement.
{"formula": "WMo3Te6Se2", "space_group": "P3m1", "property": "refractive index and optical absorption", "method": {"name": "r²SCAN+rVV10 by independent particles, moved to HSE06's gap, without excitons, local fields, phonons or spin–orbit coupling", "program": "dft", "known_error": "In our test on PbTe, whose gap spin–orbit coupling nearly closes, this method falsely made it a solar cell of 28% efficiency."}, "notes": ["Local fields would lower the index and the absorption most for light polarised perpendicular to its layers. In our tests on four layered semiconductors, that index less the one within the layers was 0.2 to 0.6 too high, so a large birefringence may be half the real one, and a small one many times too small or of the wrong sign. If p, d or f levels of W and Te form a band edge, spin–orbit coupling mixes them, which can brighten a weak or forbidden transition, though not one that parity forbids, and can shrink the spread between polarisations.", "The remaining notes are on the crystal's structure and ground state.", "With spin–orbit coupling a gap in r²SCAN+rVV10 is usually too narrow, so it needn't be nearer the real one than the gap without."], "caution": "Some of these results are doubtful; see the notes after them.", "values": {"refractive_index_at_long_wavelengths": 3.9, "electronic_permittivity": 15.2, "refractive_index_at_589_nm": 4.68, "refractive_index_at_589_nm_by_polarisation": {"across c": 5.01, "along c": 4.05}, "birefringence_at_long_wavelengths": 0.81, "birefringence_at_589_nm": 0.954, "abbe_number": null, "onset_of_direct_absorption_at_1_per_μm_eV": 1.31, "onset_above_band_gap_eV": 0.9, "onset_of_direct_absorption_at_10_per_μm_eV": 1.61, "direct_absorption_at_589_nm_per_μm": 32, "efficiency_of_an_ideal_solar_cell_0.5_μm_thick_by_direct_absorption_percent": 5.0}, "structure": {"cell": {"a": 3.479, "c": 27.849}, "sites": [["W", "1a", 0, 0, 0], ["Mo", "1a", 0, 0, 0.4858], ["Mo", "1b", "1/3", "2/3", 0.2429], ["Mo", "1b", "1/3", "2/3", 0.7428], ["Te", "1a", 0, 0, 0.6775], ["Te", "1a", 0, 0, 0.8081], ["Te", "1b", "1/3", "2/3", 0.0655], ["Te", "1b", "1/3", "2/3", 0.4205], ["Te", "1b", "1/3", "2/3", 0.5511], ["Te", "1b", "1/3", "2/3", 0.9345], ["Se", "1a", 0, 0, 0.1853], ["Se", "1a", 0, 0, 0.3005]], "relaxed_in": "r²SCAN+rVV10", "starting_structure": "a calculated one from the Alexandria database"}, "ground_state": {"method": "r²SCAN+rVV10", "program": "dft", "energy_above_hull_meV_per_atom": 44, "magnetic_order": "none"}, "notes_on_the_results": {"notes": ["Spin–orbit coupling takes much of HSE06's gap, so this spectrum, which lacks it, may be far from the real one.", "Every transition is moved up by 0.19 eV, which makes the least direct gap 0.41 eV, as in HSE06. That is also its band gap.", "The transition across r²SCAN+rVV10's least direct gap, at K, is forbidden or nearly so: its Kane energy 2|p|²/m is under 0.01 eV. The first transition at that point whose mean Kane energy is 1 eV or more lies 0.92 eV higher.", "Direct absorption that is under 1 per μm, but can still matter in a thick piece, begins at the least direct gap of 0.41 eV.", "Some polarisation reaches 1 per μm at 1.31 eV, and at 1.61 eV all of them do, a spread of 0.30 eV. By axis, it is first reached at 1.31 eV across c and 1.61 eV along c.", "Up to 7 eV, the mean ε₂, smoothed by 0.1 eV, has peaks of 15 at 2.5 eV and 17 at 4.3 eV.", "Light of 589 nm lies above the direct gap, so the index there is the real part of a complex one, which we haven't tested and which can change fast with the wavelength. The mean index doesn't rise from 656 nm to 486, where it is 4.62 and 4.01, so it has no Abbe number.", "Sunlight (AM1.5G) offers 66.9 mA/cm² above the band gap of 0.41 eV, of which a film 500 nm thick on a mirror, with no reflection at its front, absorbs 36.6. With only the radiative loss of a perfect absorber with that gap, a film's efficiency would be 5.0%.", "Spin–orbit coupling, which is left out, narrows the least direct gap by 0.33 eV, and may move the onsets by as much. A solar cell's efficiency could be far from this one.", "Spin–orbit coupling may invert these bands, which would make this spectrum's edge false.", "The onsets share the error of HSE06's gap. In our tests on 27 semiconductors to which it gave under 1 eV, HSE06 missed the measured gap by 0.2 eV on average.", "The remaining notes are on the crystal's structure and ground state.", "In r²SCAN+rVV10, a gap as narrow as this crystal's is often half the real one, or less."]}, "run_times": {"this_property": ["HSE06 single point with band energies, 2 runs (12 atoms, 64 k-points, bands at 4 k-points): 46 to 70 s each on 16 vCPUs (AMD EPYC).", "HSE06 single point (12 atoms, 64 k-points): 34 s on 16 vCPUs (AMD EPYC).", "r²SCAN+rVV10 single point with independent-particle optics (12 atoms, 144 k-points, 166 bands, k·p interpolation between the k-points): 92 s on 4 vCPUs (AMD EPYC).", "r²SCAN+rVV10 single point with independent-particle optics (12 atoms, 144 k-points, 1 k-point for the optics, 36 empty bands): 79 s on 4 vCPUs (AMD EPYC).", "Together these used 51 vCPU-minutes."]}}